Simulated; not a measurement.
{"formula": "Cu2ZnSnTe2Se2", "space_group": "Fmm2", "property": "band gap", "method": {"name": "HSE06, without phonons or spin–orbit coupling, but for the values that name the coupling", "program": "dft", "known_error": "In our tests on 80 compounds of Cu or Ag, HSE06 missed the measured gap by 0.35 eV on average, and was usually too narrow."}, "notes": ["The change that spin–orbit coupling makes to the gap is from HSE06 made self-consistent with it.", "Coordinates of k are in the reciprocal axes of the conventional cell.", "The remaining notes are on the crystal's structure and ground state.", "r²SCAN+rVV10 puts Cu's and Ag's filled d levels too high, so such a compound's gap is typically 0.6 to 1.1 eV too narrow, and can close."], "caution": "Some of these results are doubtful; see the notes after them.", "structure": {"cell": {"a": 8.273, "b": 8.376, "c": 11.742}, "sites": [["Cu", "8b", 0.25, 0.25, 0], ["Zn", "4a", 0, 0, 0.2274], ["Sn", "4a", 0, 0, 0.7329], ["Te", "8c", 0, 0.2368, 0.3743], ["Se", "8d", 0.2429, 0, 0.1029]], "relaxed_in": "r²SCAN+rVV10", "starting_structure": "a calculated one from the Open Quantum Materials Database"}, "values": {"band_gap_eV": 0.26, "gap_type": "indirect", "valence_top_at": "Γ", "conduction_bottom_at": "zone-boundary point k = (1, 0, 0)", "least_direct_gap_eV": 0.37, "least_direct_gap_at": "Γ", "band_gap_with_spin_orbit_eV": 0.17, "least_direct_gap_with_spin_orbit_eV": 0.27}, "ground_state": {"method": "r²SCAN+rVV10", "program": "dft", "energy_above_hull_meV_per_atom": 46, "band_gap_eV": 0.0, "band_gap_with_spin_orbit_eV": 0.0, "magnetic_order": "none"}, "notes_on_the_results": {"notes": ["In so narrow a gap the coupling may have inverted the bands, which this calculation doesn't check."]}, "run_times": {"this_property": ["HSE06 single point with band energies, 3 runs (8 atoms, 75 k-points, bands at 4 k-points): 35 to 40 s each on 16 vCPUs (AMD EPYC), summing to 1.9 min.", "HSE06 single point (8 atoms, 75 k-points): 54 s on 16 vCPUs (AMD EPYC).", "HSE06+SOC single point with band energies, 5 runs (8 atoms, 75 k-points): from 3.2 min (bands at 4 k-points) to 4.8 min (bands at 15 k-points) on 32 vCPUs (AMD EPYC), summing to 19 min.", "Together these used 11 vCPU-hours."]}}